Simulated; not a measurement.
{"formula": "ScMnPd2", "space_group": "Fm-3m", "property": "orbital make-up of the electronic states", "method": {"name": "r²SCAN, with Löwdin's projections of the states", "program": "our DFT code", "known_error": "In our tests on 61 crystals, our DFT code and VASP agreed within 0.05 eV on a centre and 1 point on a share nine times in ten, but another choice of orbitals often changes a share by 10 to 60% of itself, and typically moves a centre by 0.1 eV, or by 0.3 for an early metal's d and 0.7 for a metal's p."}, "notes": ["Our DFT code projects the states on free atoms' orbitals, made orthogonal by Löwdin's method, and our own script averages over energy, so counts and shares are approximate.", "A shell's centre is the mean energy of the middle 80% of its filled states, over all its element's atoms, and its marks are the means around their 10% and 90% points. Its count includes its share of the bonds, so a formally empty shell has one too.", "Energies are from the Fermi level, and states are counted down to −12 eV, or −17 for Sc 3d. A shell may have gaps between its marks, so its centre is a mean and needn't be a level. Weight in a distant band can pull a mark far out, and the centre too.", "Densities of states are of both spins, and are converged to about 5%, except beside narrow peaks and in dips. Those at the Fermi level are averaged over about 0.1 eV, so beside a steep edge they take in its tail.", "The d shell of Sc is wide enough to take in part of the neighbours' states, so its weight in the filled states and at the Fermi level can be too high.", "The remaining notes are on the crystal's structure and ground state.", "r²SCAN can give a metal moments that are too large, or that the real one lacks, and can choose the wrong order."], "caution": "Some of these results are doubtful; see the notes after them.", "structure": {"cell": {"a": 6.404}, "sites": [["Sc", "4a", 0, 0, 0], ["Mn", "4b", 0.5, 0.5, 0.5], ["Pd", "8c", 0.25, 0.25, 0.25]], "relaxed_in": "r²SCAN", "starting_structure": "a calculated one from the Alexandria database"}, "values": {"filled_shells": {"Sc 3d": {"electrons_per_atom": 1.8, "centre_eV": -2.75, "lower_mark_eV": -5.0, "upper_mark_eV": -0.3}, "Mn 3d": {"electrons_per_atom": 5.4, "centre_eV": -3.5, "lower_mark_eV": -4.9, "upper_mark_eV": -1.9}, "Pd 4d": {"electrons_per_atom": 9.3, "centre_eV": -3.59, "lower_mark_eV": -4.8, "upper_mark_eV": -2.2}}, "states_at_the_fermi_level_per_eV_per_atom": 0.53, "mean_states_per_eV_per_atom_in_ranges_from_the_fermi_level": {"−1.5 to 0 eV": 0.4, "−0.3 to 0 eV": 0.54, "0 to 0.3 eV": 0.58, "0 to 1.5 eV": 0.84}, "shares_at_the_fermi_level_percent": {"Sc 3d": 31, "Pd 4d": 18, "Mn 3d": 11, "the rest": 40}, "states_at_the_fermi_level_per_eV_per_atom_of_its_element": {"Sc 3d": 0.67, "Mn 3d": 0.23, "Pd 4d": 0.19}}, "ground_state": {"method": "r²SCAN", "program": "our DFT code", "energy_above_hull_meV_per_atom": 14, "magnetic_order": "ferromagnetic"}, "notes_on_the_results": {"notes": ["Within 1.5 eV of the Fermi level the density of states, per eV and atom and averaged over about 0.1 eV, is highest (1.29) at +1.30 eV. Within 1.5 eV of the Fermi level it is lowest (0.27) at −0.80 eV.", "The rest of the states lies in shells that aren't named, such as most elements' outer s, or in no orbital, as between the atoms. At the Fermi level it is so large that the named shells are a poor description. Most metals' empty p shells aren't projected on, so their neighbours' counts and shares take in part of that weight."]}, "run_times": {"this_property": ["Our DFT code, r²SCAN single point with density of states (4 atoms, 10×10×10 k-mesh, 18×18×18 k-mesh for the density of states, spin-polarised): 26 s on 4 vCPUs (AMD EPYC)."]}}